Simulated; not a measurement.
{"formula": "BaCd2O3", "space_group": "Pmmn", "property": "Bader charges", "method": {"name": "r²SCAN, with Bader's analysis of the density", "program": "our DFT code", "known_error": "In our tests on over 100 crystals, our DFT code's and VASP's mean charges of an element differed by 0.01 e in the median, and by about 0.3 e at most, in perchlorates, where our DFT code's match a calculation with all the electrons."}, "notes": ["Sites are numbered by element in the order of the structure's list, and are given only where an element's atoms differ by 0.05 e or more.", "A Bader charge is not an oxidation state: in a salt it's usually smaller, and in an alloy it also counts how the atoms share the space.", "Our own script averages the atoms' charges, and gives any maximum of the density on a bond between two like atoms of a non-metal or metalloid to those atoms.", "The remaining notes are on the crystal's structure and ground state.", "The gap of an oxide of Zn, Cd, In or tetravalent Sn in r²SCAN is often half the real one."], "values": {"mean_charges_e": {"Ba": 1.55, "Cd": 1.18, "O": -1.3}, "charges_of_unlike_sites_e": {"O1": -1.34, "O2": -1.28}, "mean_basin_volumes_Å3": {"Ba": 23.3, "Cd": 15.5, "O": 14.0}}, "structure": {"origin_choice": 2, "cell": {"a": 4.633, "b": 11.505, "c": 3.613}, "sites": [["Ba", "2a", 0.25, 0.25, 0.2374], ["Cd", "4e", 0.25, 0.5632, 0.2576], ["O", "2b", 0.25, 0.75, 0.3735], ["O", "4e", 0.25, 0.0589, 0.762]], "relaxed_in": "r²SCAN", "starting_structure": "a calculated one, made by putting other elements into a structure from the Materials Project or the Crystallography Open Database and relaxing it with the learned potential PET-OMat"}, "ground_state": {"method": "r²SCAN", "program": "our DFT code", "energy_above_hull_meV_per_atom": 18, "magnetic_order": "none"}, "run_times": {"this_property": ["Our DFT code, r²SCAN single point with Bader charges (12 atoms, 210 k-points): 34 s on 4 vCPUs (Intel Xeon)."]}}